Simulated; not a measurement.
{"series": "Ions by the loss of H from ZrHX3, in the gas", "what_changes": "the ligand X", "about": "These values are gathered from the members' own records, and the series may have further members that aren't given here. A pair of members is compared in the methods that have both. The methods disagree on it if two put it in opposite orders, each by more than any stated margin, and it's otherwise too close to tell if one is within that margin. Signs are counted likewise. A percentage is null where the mean size is within the margin. Agreement between methods doesn't show that they're right.", "quantities": [{"quantity": "the threshold at 0 K of dissociative attachment, with the electron on what is lost, in eV", "methods_and_checks": ["A threshold is the least energy that an electron has to bring for the parts at rest, with no barrier or resonance calculated, and a negative one means that the step gives out energy. Single points in PySCF, in a triple-zeta basis with diffuse functions (quadruple zeta for CCSD(T)), on ωB97X-D3(BJ) structures, with a shared spin–orbit shift and, unless the value is vertical, zero-point energy. A member may never have been made. Each ion has the lowest form that any start reached. Other isomers weren't searched for, and may lie lower. Thresholds of attachment aren't checked against measurements."], "members": [{"member": "e⁻ + ZrH(iPr)3 → Zr(iPr)3 + H⁻ (X = iPr, isopropyl)", "note": "ZrH(iPr)3 has 1 further Zr–C contact at a bonding distance (2.63 Å) and 3 further Zr–H contacts at a bonding distance (2.28, 2.32, 2.35 Å). Zr(iPr)3 has 1 further Zr–C contact at a bonding distance (2.59 Å) and 2 further Zr–H contacts at a bonding distance (2.16, 2.26 Å).", "ωB97M-V": 2.54, "PBE0-D3(BJ)": 2.55, "r²SCAN-D4": 2.49, "B2GP-PLYP-D3(BJ)": 2.74}, {"member": "e⁻ + ZrH(vinyl)3 → Zr(vinyl)3 + H⁻ (X = vinyl, vinyl)", "note": "ZrH(vinyl)3 has 3 further Zr–C contacts at a bonding distance (2.54 Å) and 3 further Zr–H contacts at a bonding distance (2.25 Å). Zr(vinyl)3 has 3 further Zr–C contacts at a bonding distance (2.49, 2.52, 2.55 Å) and 3 further Zr–H contacts at a bonding distance (2.19, 2.24, 2.29 Å).", "ωB97M-V": 2.25, "PBE0-D3(BJ)": 2.3, "r²SCAN-D4": 2.21, "B2GP-PLYP-D3(BJ)": 2.46, "CCSD(T)": 2.29}, {"member": "e⁻ + ZrHF3 → ZrF3 + H⁻ (X = F)", "ωB97M-V": 2.39, "PBE0-D3(BJ)": 2.42, "r²SCAN-D4": 2.36, "B2GP-PLYP-D3(BJ)": 2.55, "CCSD(T)": 2.43}, {"member": "e⁻ + ZrHCl3 → ZrCl3 + H⁻ (X = Cl)", "ωB97M-V": 2.15, "PBE0-D3(BJ)": 2.21, "r²SCAN-D4": 2.17, "B2GP-PLYP-D3(BJ)": 2.35, "CCSD(T)": 2.21}, {"member": "e⁻ + ZrH(NHMe)3 → Zr(NHMe)3 + H⁻ (X = NHMe, methylamido)", "ωB97M-V": 2.46, "PBE0-D3(BJ)": 2.42, "r²SCAN-D4": 2.37, "B2GP-PLYP-D3(BJ)": 2.62, "CCSD(T)": 2.46}], "agreement": {"margin": 0.05, "all methods": {"on_each_member's_sign": {"agree": 5, "disagree": 0}, "on_each_pair's_order": {"agree": 8, "disagree": 0, "too_close_to_tell": 2}}, "PBE0-D3(BJ) against ωB97M-V": {"on_each_member's_sign": {"agree": 5, "disagree": 0}, "on_each_pair's_order": {"agree": 9, "disagree": 0, "too_close_to_tell": 1}, "mean_difference": 0.022, "mean_absolute_difference_as_percent_of_the_mean_size": 1.6, "mean_absolute_difference_in_changes_between_members_as_percent_of_their_mean_size": 24.2}, "r²SCAN-D4 against ωB97M-V": {"on_each_member's_sign": {"agree": 5, "disagree": 0}, "on_each_pair's_order": {"agree": 8, "disagree": 0, "too_close_to_tell": 2}, "mean_difference": -0.038, "mean_absolute_difference_as_percent_of_the_mean_size": 2.0, "mean_absolute_difference_in_changes_between_members_as_percent_of_their_mean_size": 24.2}, "B2GP-PLYP-D3(BJ) against ωB97M-V": {"on_each_member's_sign": {"agree": 5, "disagree": 0}, "on_each_pair's_order": {"agree": 10, "disagree": 0}, "mean_difference": 0.186, "mean_absolute_difference_as_percent_of_the_mean_size": 7.9, "mean_absolute_difference_in_changes_between_members_as_percent_of_their_mean_size": 14.1}, "CCSD(T) against ωB97M-V": {"on_each_member's_sign": {"agree": 4, "disagree": 0}, "on_each_pair's_order": {"agree": 5, "disagree": 0, "too_close_to_tell": 1}, "mean_difference": 0.035, "mean_absolute_difference_as_percent_of_the_mean_size": 1.5, "mean_absolute_difference_in_changes_between_members_as_percent_of_their_mean_size": 16.8}}}, {"quantity": "the threshold at 0 K of dissociative ionisation, in eV", "methods_and_checks": ["A threshold is the least energy that an electron has to bring for the parts at rest, with no barrier or resonance calculated, and a negative one means that the step gives out energy. Single points in PySCF, in a triple-zeta basis with diffuse functions (quadruple zeta for CCSD(T)), on ωB97X-D3(BJ) structures, with a shared spin–orbit shift and, unless the value is vertical, zero-point energy. A member may never have been made. Each ion has the lowest form that any start reached. Other isomers weren't searched for, and may lie lower. The check that follows covers only the members that are marked as within it. On 16 measured thresholds of dissociative ionisation (of halomethanes, three hydrides and three carbonyls), ωB97M-V is off by a mean of 0.25 eV (2.1%), which passes the limit of 3% that was set beforehand, as do its trends."], "members": [{"member": "e⁻ + ZrH(iPr)3 → Zr(iPr)3⁺ + H + 2 e⁻ (X = iPr, isopropyl)", "note": "ZrH(iPr)3 has 1 further Zr–C contact at a bonding distance (2.63 Å) and 3 further Zr–H contacts at a bonding distance (2.28, 2.32, 2.35 Å).", "ωB97M-V": 8.08, "PBE0-D3(BJ)": 7.86, "r²SCAN-D4": 7.91, "B2GP-PLYP-D3(BJ)": 7.95}, {"member": "e⁻ + ZrH(vinyl)3 → Zr(vinyl)3⁺ (rearranged) + H + 2 e⁻ (X = vinyl, vinyl)", "note": "ZrH(vinyl)3 has 3 further Zr–C contacts at a bonding distance (2.54 Å) and 3 further Zr–H contacts at a bonding distance (2.25 Å). Zr(vinyl)3⁺ has 1 new C–C contact at a bonding distance (1.45 Å). So this value isn't comparable with an intact ion's.", "ωB97M-V": 8.69, "PBE0-D3(BJ)": 8.31, "r²SCAN-D4": 8.44, "B2GP-PLYP-D3(BJ)": 8.69, "CCSD(T)": 8.88}, {"member": "e⁻ + ZrHF3 → ZrF3⁺ + H + 2 e⁻ (X = F)", "ωB97M-V": 11.04, "PBE0-D3(BJ)": 10.92, "r²SCAN-D4": 10.9, "B2GP-PLYP-D3(BJ)": 11.0, "CCSD(T)": 11.09}, {"member": "e⁻ + ZrHCl3 → ZrCl3⁺ + H + 2 e⁻ (X = Cl)", "ωB97M-V": 10.8, "PBE0-D3(BJ)": 10.61, "r²SCAN-D4": 10.62, "B2GP-PLYP-D3(BJ)": 10.68, "CCSD(T)": 10.81}, {"member": "e⁻ + ZrH(NHMe)3 → Zr(NHMe)3⁺ + H + 2 e⁻ (X = NHMe, methylamido)", "ωB97M-V": 8.57, "PBE0-D3(BJ)": 8.36, "r²SCAN-D4": 8.41, "B2GP-PLYP-D3(BJ)": 8.44, "CCSD(T)": 8.59}], "agreement": {"margin": 0.05, "all methods": {"on_each_member's_sign": {"agree": 5, "disagree": 0}, "on_each_pair's_order": {"agree": 9, "disagree": 0, "too_close_to_tell": 1}}, "PBE0-D3(BJ) against ωB97M-V": {"on_each_member's_sign": {"agree": 5, "disagree": 0}, "on_each_pair's_order": {"agree": 9, "disagree": 0, "too_close_to_tell": 1}, "mean_difference": -0.224, "mean_absolute_difference_as_percent_of_the_mean_size": 2.4, "mean_absolute_difference_in_changes_between_members_as_percent_of_their_mean_size": 6.7}, "r²SCAN-D4 against ωB97M-V": {"on_each_member's_sign": {"agree": 5, "disagree": 0}, "on_each_pair's_order": {"agree": 9, "disagree": 0, "too_close_to_tell": 1}, "mean_difference": -0.18, "mean_absolute_difference_as_percent_of_the_mean_size": 1.9, "mean_absolute_difference_in_changes_between_members_as_percent_of_their_mean_size": 2.9}, "B2GP-PLYP-D3(BJ) against ωB97M-V": {"on_each_member's_sign": {"agree": 5, "disagree": 0}, "on_each_pair's_order": {"agree": 10, "disagree": 0}, "mean_difference": -0.084, "mean_absolute_difference_as_percent_of_the_mean_size": 0.9, "mean_absolute_difference_in_changes_between_members_as_percent_of_their_mean_size": 4.3}, "CCSD(T) against ωB97M-V": {"on_each_member's_sign": {"agree": 4, "disagree": 0}, "on_each_pair's_order": {"agree": 6, "disagree": 0}, "mean_difference": 0.0675, "mean_absolute_difference_as_percent_of_the_mean_size": 0.7, "mean_absolute_difference_in_changes_between_members_as_percent_of_their_mean_size": 6.0}}}, {"quantity": "the threshold at 0 K of dissociative attachment, with the electron on what remains, in eV", "methods_and_checks": ["A threshold is the least energy that an electron has to bring for the parts at rest, with no barrier or resonance calculated, and a negative one means that the step gives out energy. Single points in PySCF, in a triple-zeta basis with diffuse functions (quadruple zeta for CCSD(T)), on ωB97X-D3(BJ) structures, with a shared spin–orbit shift and, unless the value is vertical, zero-point energy. A member may never have been made. Each ion has the lowest form that any start reached. Other isomers weren't searched for, and may lie lower. Thresholds of attachment aren't checked against measurements."], "members": [{"member": "e⁻ + ZrH(iPr)3 → Zr(iPr)3⁻ (rearranged) + H (X = iPr, isopropyl)", "note": "ZrH(iPr)3 has 1 further Zr–C contact at a bonding distance (2.63 Å) and 3 further Zr–H contacts at a bonding distance (2.28, 2.32, 2.35 Å). Zr(iPr)3⁻ has 2 stretched or broken Zr–H bonds (2.90 Å). So this value isn't comparable with an intact ion's.", "ωB97M-V": 2.95, "PBE0-D3(BJ)": 2.83, "r²SCAN-D4": 2.83, "B2GP-PLYP-D3(BJ)": 2.75}, {"member": "e⁻ + ZrH(vinyl)3 → Zr(vinyl)3⁻ (rearranged) + H (X = vinyl, vinyl)", "note": "ZrH(vinyl)3 has 3 further Zr–C contacts at a bonding distance (2.54 Å) and 3 further Zr–H contacts at a bonding distance (2.25 Å). Zr(vinyl)3⁻ has 2 stretched or broken Zr–H bonds (2.92, 2.99 Å). So this value isn't comparable with an intact ion's. The methods disagree on the spin of Zr(vinyl)3⁻: the triplet is lower in r²SCAN-D4, by up to 0.02 eV. The relaxed Zr(vinyl)3⁻ is taken as the singlet in every method.", "ωB97M-V": 2.68, "PBE0-D3(BJ)": 2.5, "r²SCAN-D4": 2.5, "B2GP-PLYP-D3(BJ)": 2.46, "CCSD(T)": 2.45}, {"member": "e⁻ + ZrHF3 → ZrF3⁻ + H (X = F)", "ωB97M-V": 2.15, "PBE0-D3(BJ)": 2.11, "r²SCAN-D4": 2.22, "B2GP-PLYP-D3(BJ)": 2.04, "CCSD(T)": 2.03}, {"member": "e⁻ + ZrHCl3 → ZrCl3⁻ + H (X = Cl)", "note": "The methods disagree on the spin of ZrCl3⁻: the triplet is lower in PBE0-D3(BJ), by up to 0.02 eV. The relaxed ZrCl3⁻ is taken as the singlet in every method. In the reference determinant of B2GP-PLYP-D3(BJ), ZrCl3⁻ is a mixture of spins (⟨S²⟩ is 0.62, against 0.00 for a pure singlet), which makes B2GP-PLYP-D3(BJ) less sure.", "ωB97M-V": 1.49, "PBE0-D3(BJ)": 1.51, "r²SCAN-D4": 1.57, "B2GP-PLYP-D3(BJ)": 1.56, "CCSD(T)": 1.48}, {"member": "e⁻ + ZrH(NHMe)3 → Zr(NHMe)3⁻ + H (X = NHMe, methylamido)", "ωB97M-V": 3.12, "PBE0-D3(BJ)": 2.96, "r²SCAN-D4": 3.02, "B2GP-PLYP-D3(BJ)": 2.94, "CCSD(T)": 2.88}], "agreement": {"margin": 0.05, "all methods": {"on_each_member's_sign": {"agree": 5, "disagree": 0}, "on_each_pair's_order": {"agree": 10, "disagree": 0}}, "PBE0-D3(BJ) against ωB97M-V": {"on_each_member's_sign": {"agree": 5, "disagree": 0}, "on_each_pair's_order": {"agree": 10, "disagree": 0}, "mean_difference": -0.096, "mean_absolute_difference_as_percent_of_the_mean_size": 4.2, "mean_absolute_difference_in_changes_between_members_as_percent_of_their_mean_size": 12.8}, "r²SCAN-D4 against ωB97M-V": {"on_each_member's_sign": {"agree": 5, "disagree": 0}, "on_each_pair's_order": {"agree": 10, "disagree": 0}, "mean_difference": -0.05, "mean_absolute_difference_as_percent_of_the_mean_size": 4.4, "mean_absolute_difference_in_changes_between_members_as_percent_of_their_mean_size": 17.5}, "B2GP-PLYP-D3(BJ) against ωB97M-V": {"on_each_member's_sign": {"agree": 5, "disagree": 0}, "on_each_pair's_order": {"agree": 10, "disagree": 0}, "mean_difference": -0.128, "mean_absolute_difference_as_percent_of_the_mean_size": 6.3, "mean_absolute_difference_in_changes_between_members_as_percent_of_their_mean_size": 16.5}, "CCSD(T) against ωB97M-V": {"on_each_member's_sign": {"agree": 4, "disagree": 0}, "on_each_pair's_order": {"agree": 6, "disagree": 0}, "mean_difference": -0.15, "mean_absolute_difference_as_percent_of_the_mean_size": 6.4, "mean_absolute_difference_in_changes_between_members_as_percent_of_their_mean_size": 14.8}}}]}